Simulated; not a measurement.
{"material": "amorphous SiO₂/largely crystalline HfO₂ with an oxide layer of 75% La and 25% Rb", "family": "dipole layers between amorphous silica and largely crystalline hafnia", "design": {"dopant": "Rb", "codopant": "La", "share": 75}, "added_cations_1e14_per_cm2": {"La": 5.44, "Rb": 1.81}, "method": "Learned potentials made this structure. NEP89 quenched the two films, and PET-MAD relaxed them, and then, with every mass set to 25 u, melted the middle of the stack at 5000 K, held it at 3200 K for 4.5 ps, cooled it to 1400 K in 9 ps and then to 100 K, and relaxed it. r²SCAN at 500 eV (PAW, Γ point, dipole correction) then relaxed it for up to 12 steps, towards 0.12 eV/Å. Atoms tagged 0 stayed where the potentials put them, and those tagged 2 moved as one body. The undoped stacks' and crystalline oxides' values were calculated beforehand in the DFT code, with the same PAW files. A threshold shift is the vacuum step of a blank, which is the same stack with a layer of HfO₂, less this stack's.", "check_against_measurements": "This method missed its check: for six elements, differences between mean shifts were 0.32 V off, where 0.25 was allowed and predicting no change gives 0.44. That supports a large change's direction, and not its size. The other quantities are unchecked. No measured shift was compared for Rb.", "limits": "There is no silicon channel, gate metal or fixed charge, and the layer was put at the interface by hand. The potentials have no explicit long-range electrostatics. PET-MAD's energies favour large dipoles more than r²SCAN's do, so it probably exaggerates differences between layers. The slab's free faces can set its gap. The melt's height is fixed by an assumed volume for each oxide, which the added thickness mostly repeats.", "note": "This is one small glass. Its step scatters from glass to glass by 0.6 to 1.2 V, depending on the layer, so only the mean of many is a prediction. A state's shares are as the DFT code divides it among the atoms, and another division would give other shares.", "zero_of_the_shifts": "The blank only adds HfO₂ to HfO₂, which should shift nothing, yet its vacuum step lies 0.26 ± 0.05 V from that of the stack with no layer, for an unknown cause. So the zero of these shifts is unsure by about that much, and those from the blank were mostly more negative than the measured ones.", "threshold_shift_of_all_cells_V": {"mean": -1.153, "standard_error": 0.085, "cells": 126, "mean_from_the_stack_with_no_layer": -0.885}, "r2SCAN": {"vacuum_step_hafnia_less_silica_eV": -1.431, "slab_gap_eV": 4.324, "highest_filled_state_shares": {"O": 0.94, "Si": 0.0, "Hf": 0.02, "La": 0.04, "Rb": 0.0}, "lowest_empty_state_shares": {"O": 0.4, "Si": 0.0, "Hf": 0.6, "La": 0.0, "Rb": 0.0}, "threshold_shift_V": 0.008, "largest_force_left_eV_per_angstrom": 0.059, "dopants": {"La": {"effective_coordination_number": 5.32, "oxygen_bond_angstrom": 2.419, "share_of_its_oxygens_on_Si": 0.35, "share_of_its_oxygens_on_Hf": 0.65}, "Rb": {"effective_coordination_number": 7.07, "oxygen_bond_angstrom": 2.99, "share_of_its_oxygens_on_Si": 0.6, "share_of_its_oxygens_on_Hf": 0.47}}, "Si_O_Si_bridges": 43, "oxygens_on_one_Si": 10, "O_O_bonds": 0}, "structure_from_the_learned_potentials": {"cell_angstrom": [10.5, 10.5, 29.0], "elements": "O O Si O O O O O O Si Si O Si Si Si O O O Si O O O Si O O O Si Si O O Si O O O Si O Si O O Si O O O O O Si O Si O Si Si O O Si Si Si O O O O O Si O O O O Si Si O O O O Hf Hf O Hf O O Hf O Hf O O Hf Hf O Hf O Hf O O O O O O Hf O O O O O Hf O Hf O O Hf Hf O O Hf O O O O O O O O O Hf O O O O Hf O O Hf Hf Hf O O Hf O Hf Hf O O O O O Hf O La O O O La O O La O La Rb La O O La Rb O O", "tags": "100001000111110101000100000111101001000111011101100111001001000100101010111212121111222121222211111122111121212122212122121122121111222222221122111111111111111111", "positions_angstrom": [[5.492, 5.114, 9.869], [2.27, 1.735, 8.204], [4.449, 5.534, 6.007], [8.019, 7.15, 5.014], [8.524, 3.012, 6.239], [9.756, 1.504, 10.147], [5.318, 6.712, 5.266], [0.569, 9.319, 8.454], [6.514, 10.289, 7.504], [3.048, 0.789, 9.359], [2.737, 6.992, 11.271], [6.032, 8.014, 9.517], [9.755, 10.088, 13.253], [1.981, 9.748, 11.754], [6.81, 8.898, 8.322], [8.275, 0.379, 18.024], [5.598, 1.404, 5.641], [8.311, 9.115, 8.954], [6.651, 0.181, 5.906], [6.735, 7.722, 7.212], [9.37, 0.597, 7.658], [5.636, 10.19, 11.637], [8.494, 4.187, 7.351], [1.124, 5.967, 8.13], [9.398, 8.479, 6.705], [2.342, 7.92, 6.983], [1.857, 1.486, 6.617], [9.973, 3.123, 9.889], [4.491, 1.382, 9.879], [5.026, 2.168, 12.369], [8.581, 1.774, 11.3], [7.057, 4.287, 8.052], [2.093, 6.533, 12.689], [2.818, 5.676, 5.913], [5.484, 4.293, 8.396], [10.309, 10.368, 14.737], [4.62, 2.615, 6.139], [8.17, 0.663, 5.47], [8.886, 5.684, 6.935], [6.302, 6.023, 13.209], [8.837, 8.736, 13.294], [6.753, 6.595, 11.699], [1.88, 10.378, 6.385], [2.121, 8.414, 10.822], [9.01, 3.408, 11.248], [0.992, 5.501, 9.687], [4.791, 5.529, 7.602], [5.557, 3.122, 13.59], [7.052, 1.706, 10.754], [1.972, 9.331, 7.618], [1.638, 6.504, 6.663], [0.92, 3.841, 9.995], [9.926, 4.507, 14.516], [5.673, 6.69, 10.439], [9.27, 1.555, 6.335], [6.573, 7.714, 5.592], [2.505, 5.795, 10.214], [0.367, 1.914, 6.058], [4.869, 4.063, 5.407], [8.782, 0.811, 12.6], [4.868, 2.918, 7.741], [9.285, 6.987, 6.053], [3.149, 9.836, 8.61], [0.419, 9.888, 12.158], [9.59, 3.572, 8.379], [6.321, 9.27, 5.12], [5.538, 1.187, 11.142], [9.541, 9.507, 7.961], [2.271, 0.564, 10.784], [3.066, 2.214, 5.819], [4.35, 7.103, 11.286], [0.346, 6.641, 5.661], [4.91, 9.898, 19.859], [4.393, 4.189, 16.51], [6.589, 0.508, 20.396], [3.116, 0.834, 22.448], [6.618, 5.539, 20.099], [8.365, 9.925, 21.97], [3.153, 7.432, 17.95], [6.614, 7.52, 23.983], [3.226, 1.979, 18.606], [4.51, 3.034, 14.816], [1.327, 0.895, 18.318], [6.254, 9.895, 16.977], [10.115, 6.081, 22.46], [3.111, 4.707, 23.933], [8.369, 3.417, 23.556], [1.583, 6.133, 18.232], [4.867, 8.668, 23.554], [6.422, 4.632, 16.198], [1.367, 7.197, 22.167], [4.864, 1.952, 22.163], [4.866, 7.2, 22.165], [3.113, 9.958, 23.916], [4.905, 8.345, 17.111], [8.299, 9.908, 19.756], [3.172, 0.668, 20.315], [3.043, 8.76, 19.452], [4.734, 0.479, 18.175], [0.438, 7.019, 15.069], [10.114, 7.52, 23.982], [3.116, 6.08, 22.46], [3.201, 5.971, 20.355], [1.224, 9.993, 19.753], [5.777, 10.475, 15.231], [4.914, 3.247, 18.361], [6.615, 6.084, 22.457], [9.666, 2.017, 18.323], [10.119, 2.267, 23.976], [2.122, 8.507, 16.657], [8.366, 8.671, 23.555], [2.939, 3.457, 19.928], [8.37, 4.676, 21.977], [1.37, 1.951, 22.158], [1.361, 9.923, 21.969], [5.461, 7.178, 13.982], [6.618, 9.963, 23.926], [10.153, 5.791, 20.398], [4.871, 9.924, 21.971], [10.12, 4.709, 23.934], [1.423, 4.928, 19.843], [3.116, 2.264, 23.983], [8.33, 2.938, 19.383], [10.024, 0.712, 20.286], [4.861, 4.673, 21.977], [4.865, 3.416, 23.558], [4.568, 5.802, 18.102], [6.616, 4.71, 23.928], [8.124, 3.952, 15.228], [4.704, 4.676, 19.808], [8.513, 4.83, 19.696], [0.375, 3.644, 18.722], [8.364, 7.2, 22.166], [10.117, 0.832, 22.45], [6.615, 2.27, 23.979], [1.366, 8.667, 23.554], [6.615, 0.834, 22.451], [3.118, 7.517, 23.986], [10.115, 9.961, 23.925], [8.367, 1.951, 22.163], [10.139, 8.936, 19.106], [7.67, 8.589, 16.398], [1.368, 3.416, 23.556], [1.366, 4.672, 21.975], [6.505, 9.272, 13.456], [5.425, 4.662, 13.025], [3.135, 5.641, 15.892], [6.611, 8.811, 19.153], [6.737, 6.689, 17.414], [7.094, 2.805, 13.988], [8.704, 5.616, 17.885], [0.78, 4.791, 16.406], [2.857, 9.556, 13.089], [10.162, 8.716, 16.384], [2.614, 3.617, 12.161], [2.966, 7.604, 14.558], [9.242, 2.875, 16.573], [7.701, 5.71, 13.97], [9.903, 6.392, 12.974], [2.752, 0.766, 15.253], [10.388, 6.15, 10.628], [2.7, 3.056, 16.957]]}, "structure_after_r2SCAN": {"cell_angstrom": [10.5, 10.5, 29.0], "elements": "O O Si O O O O O O Si Si O Si Si Si O O O Si O O O Si O O O Si Si O O Si O O O Si O Si O O Si O O O O O Si O Si O Si Si O O Si Si Si O O O O O Si O O O O Si Si O O O O Hf Hf O Hf O O Hf O Hf O O Hf Hf O Hf O Hf O O O O O O Hf O O O O O Hf O Hf O O Hf Hf O O Hf O O O O O O O O O Hf O O O O Hf O O Hf Hf Hf O O Hf O Hf Hf O O O O O Hf O La O O O La O O La O La Rb La O O La Rb O O", "tags": "100001000111110101000100000111101001000111011101100111001001000100101010111212121111222121222211111122111121212122212122121122121111222222221122111111111111111111", "positions_angstrom": [[5.512, 5.148, 9.861], [2.27, 1.735, 8.204], [4.449, 5.534, 6.007], [8.019, 7.15, 5.014], [8.524, 3.012, 6.239], [9.824, 1.506, 10.12], [5.318, 6.712, 5.266], [0.569, 9.319, 8.454], [6.514, 10.289, 7.504], [3.071, 0.8, 9.32], [2.739, 7.043, 11.188], [5.985, 8.059, 9.494], [9.797, 10.141, 13.142], [1.977, 9.783, 11.633], [6.81, 8.898, 8.322], [8.104, 0.822, 17.716], [5.598, 1.404, 5.641], [8.313, 9.102, 8.952], [6.651, 0.181, 5.906], [6.735, 7.722, 7.212], [9.37, 0.597, 7.658], [5.6, 10.294, 11.641], [8.494, 4.187, 7.351], [1.124, 5.967, 8.13], [9.398, 8.479, 6.705], [2.342, 7.92, 6.983], [1.857, 1.486, 6.617], [10.007, 3.126, 9.87], [4.539, 1.351, 9.744], [5.066, 2.392, 12.071], [8.59, 1.774, 11.206], [7.057, 4.287, 8.052], [2.019, 6.652, 12.58], [2.818, 5.676, 5.913], [5.484, 4.293, 8.396], [10.381, 10.451, 14.599], [4.62, 2.615, 6.139], [8.17, 0.663, 5.47], [8.886, 5.684, 6.935], [6.313, 6.191, 13.162], [8.871, 8.802, 13.217], [6.764, 6.732, 11.66], [1.88, 10.378, 6.385], [2.157, 8.462, 10.686], [8.983, 3.41, 11.169], [1.024, 5.478, 9.662], [4.791, 5.529, 7.602], [5.595, 3.236, 13.357], [7.103, 1.644, 10.581], [1.972, 9.331, 7.618], [1.638, 6.504, 6.663], [0.956, 3.834, 9.986], [9.958, 4.613, 14.114], [5.662, 6.73, 10.415], [9.27, 1.555, 6.335], [6.573, 7.714, 5.592], [2.529, 5.802, 10.182], [0.367, 1.914, 6.058], [4.869, 4.063, 5.407], [8.781, 0.836, 12.525], [4.868, 2.918, 7.741], [9.285, 6.987, 6.053], [3.149, 9.836, 8.61], [0.4, 9.876, 11.998], [9.59, 3.572, 8.379], [6.321, 9.27, 5.12], [5.567, 1.239, 11.011], [9.541, 9.507, 7.961], [2.288, 0.629, 10.738], [3.066, 2.214, 5.819], [4.348, 7.125, 11.288], [0.346, 6.641, 5.661], [4.833, 10.341, 19.529], [4.372, 4.334, 16.125], [6.474, 1.022, 20.044], [3.0, 1.376, 22.081], [6.467, 6.057, 19.766], [8.25, 10.467, 21.602], [3.128, 7.828, 17.851], [6.498, 8.062, 23.615], [3.146, 2.406, 18.34], [4.534, 3.05, 14.553], [1.243, 1.32, 18.024], [6.262, 10.344, 16.77], [9.999, 6.623, 22.092], [2.996, 5.249, 23.566], [8.253, 3.958, 23.188], [1.536, 6.48, 17.801], [4.751, 9.21, 23.186], [6.405, 4.712, 15.856], [1.251, 7.739, 21.8], [4.748, 2.494, 21.795], [4.75, 7.741, 21.797], [2.998, 10.5, 23.549], [4.84, 8.745, 16.986], [8.182, 10.354, 19.457], [3.064, 1.152, 20.0], [2.93, 9.242, 19.252], [4.624, 0.902, 17.858], [0.46, 7.139, 14.909], [9.998, 8.061, 23.615], [3.0, 6.622, 22.092], [3.113, 6.524, 19.911], [1.141, 10.443, 19.436], [5.741, 10.856, 15.025], [4.849, 3.614, 18.097], [6.499, 6.626, 22.089], [9.584, 2.456, 18.098], [10.004, 2.809, 23.609], [2.064, 8.794, 16.5], [8.25, 9.213, 23.187], [2.846, 3.968, 19.593], [8.255, 5.218, 21.609], [1.254, 2.493, 21.79], [1.245, 10.465, 21.602], [5.527, 7.319, 14.044], [6.502, 10.505, 23.558], [10.046, 6.298, 20.013], [4.755, 10.466, 21.603], [10.004, 5.251, 23.566], [1.306, 5.392, 19.459], [3.0, 2.806, 23.615], [8.255, 3.53, 19.012], [9.904, 1.22, 19.934], [4.745, 5.215, 21.61], [4.749, 3.958, 23.19], [4.442, 6.127, 17.627], [6.5, 5.252, 23.56], [8.154, 4.098, 14.893], [4.613, 5.141, 19.415], [8.355, 5.432, 19.309], [0.351, 4.037, 18.376], [8.248, 7.742, 21.798], [10.002, 1.374, 22.082], [6.5, 2.812, 23.611], [1.25, 9.209, 23.186], [6.5, 1.376, 22.083], [3.002, 8.059, 23.618], [9.999, 10.503, 23.557], [8.251, 2.493, 21.795], [10.036, 9.39, 18.828], [7.554, 9.001, 16.003], [1.252, 3.958, 23.188], [1.25, 5.214, 21.607], [6.587, 9.472, 13.45], [5.464, 4.829, 12.948], [3.095, 5.594, 15.284], [6.541, 9.285, 18.896], [6.555, 6.988, 16.639], [7.146, 2.904, 13.691], [8.55, 6.241, 17.514], [0.835, 4.949, 16.022], [2.83, 9.615, 12.976], [10.12, 8.772, 16.252], [2.502, 3.715, 12.34], [2.89, 7.759, 14.441], [9.267, 3.185, 16.282], [7.734, 5.952, 13.92], [9.913, 6.569, 12.769], [2.746, 0.852, 15.145], [10.378, 6.152, 10.52], [2.66, 3.275, 16.597]]}, "run_times": ["melt and quench of 2 cells with the learned potential PET-MAD, 64 runs (162 atoms): 1,971 to 5,144 s each on 4 vCPUs (AMD EPYC, Intel Xeon).", "r²SCAN relaxation, 126 runs (162 atoms): 99 to 1,410 s each on 16 vCPUs (AMD EPYC, Intel Xeon).", "HSE06 single point, 4 runs (162 atoms): 381 to 1,614 s each on 16 vCPUs (AMD EPYC, Intel Xeon)."]}